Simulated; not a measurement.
{"formula": "La2GaSi2", "space_group": "C2/m", "property": "plasma frequency and Fermi velocity", "method": {"name": "r²SCAN", "program": "The DFT code and BoltzTraP2 26.3.1", "known_error": "In our tests on 28 metals, its plasma frequencies missed the measured ones by 13% in the median and were mostly too high, most of all in the magnets Fe and FeSn, at 1.7 and 2.6 times the measured."}, "notes": ["BoltzTraP2 interpolated the bands from 5545 irreducible k-points. The sums over the Fermi surface are at 300 K, without spin–orbit coupling. The plasma frequency is Drude's, unscreened. All electrons are taken to have one mean free path λ, which isn't calculated. Correlations that make electrons heavier are left out."], "caution": "The crystal's structure or ground state is in some doubt; see the notes after the results.", "values": {"plasma_frequency_eV": 2.37, "rms_fermi_velocity_1e5_m_per_s": 4.19, "resistivity_times_mean_free_path_1e-16_ohm_m2": 38.5, "lowest_plasma_frequency_eV": 2.18, "highest_plasma_frequency_eV": 2.55, "resistivity_times_mean_free_path_along_best_axis_1e-16_ohm_m2": 32.4, "resistivity_times_mean_free_path_along_worst_axis_1e-16_ohm_m2": 46.2}, "structure": {"cell": {"a": 11.329, "b": 4.227, "c": 10.85, "beta": 110.57}, "sites": [["La", "4i", 0.0886, 0, 0.4099], ["La", "4i", 0.2996, 0, 0.857], ["Ga", "4i", 0.4407, 0, 0.1923], ["Si", "4i", 0.0451, 0, 0.9183], ["Si", "4i", 0.3438, 0, 0.3582]], "relaxed_in": "r²SCAN", "starting_structure": "a calculated one from the Alexandria database"}, "ground_state": {"method": "r²SCAN", "program": "dft", "energy_above_hull_meV_per_atom": 36, "magnetic_order": "none"}, "notes_on_the_results": {"notes": ["The plasma frequency is 2.55 eV at 2° from [10−1], 2.37 along b and 2.18 along [101], with a root mean square of 2.37. On their own k-mesh, these sums have 0.30 states per eV and atom at the Fermi level.", "The resistivity times λ is 32.4 × 10⁻¹⁶ Ω m² along [10−1], 39.5 along b and 46.2 at 3° from [101], with a harmonic mean of 38.5.", "The remaining notes are on the crystal's structure and ground state.", "The crystal's relaxation moved far from the starting structure."]}, "run_times": {"this_property": ["r²SCAN single point with band energies, 11 runs (10 atoms, 200 k-points): from 10 s (bands at 85 k-points) to 84 s (bands at 2,018 k-points) on 16 vCPUs, summing to 7.9 min.", "BoltzTraP2, band interpolation and Boltzmann transport, 4 runs (10 atoms, 5 bands): from 2 s (85 irreducible k-points) to 15 s (2,018 irreducible k-points) on 4 vCPUs (AMD EPYC), summing to 22 s.", "BoltzTraP2, band interpolation and Boltzmann transport (10 atoms, 5 bands, 5,545 irreducible k-points): 74 s on 32 vCPUs (AMD EPYC).", "Together these used 2.8 vCPU-hours."]}}